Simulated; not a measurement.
{"formula": "V2O3F3", "space_group": "P1", "property": "altermagnetism and spin splitting", "method": {"name": "r²SCAN+U (U = 1 eV on V)", "program": "dft", "known_error": "Its classing of a given order agreed with a second analysis for all 137 antiferromagnets in our tests, so it is as sure as the calculated order and structure."}, "notes": ["The remaining notes are on the crystal's structure and ground state.", "r²SCAN+U can choose the wrong magnetic order, or give one to a crystal that really has none.", "A U can give moments to a compound with one d electron that really has none, as it does the metal SrVO₃, and VO₂, whose ions really pair."], "caution": "The crystal's structure or ground state is in some doubt; see the notes after the results.", "structure": {"cell": {"a": 5.115, "b": 5.159, "c": 12.969, "alpha": 90.03, "beta": 90.36, "gamma": 119.58}, "sites": [["V", "1a", 0, 0, 0], ["V", "1a", 0.0187, 0.002, 0.4947], ["V", "1a", 0.3248, 0.6355, 0.8377], ["V", "1a", 0.3983, 0.6667, 0.3248], ["V", "1a", 0.7056, 0.3033, 0.655], ["V", "1a", 0.7373, 0.3437, 0.172], ["O", "1a", 0.0195, 0.4374, 0.2545], ["O", "1a", 0.0618, 0.5898, 0.7571], ["O", "1a", 0.1563, 0.3508, 0.9184], ["O", "1a", 0.3949, 0.1112, 0.5905], ["O", "1a", 0.5962, 0.5869, 0.246], ["O", "1a", 0.7295, 0.9159, 0.4186], ["O", "1a", 0.7409, 0.7885, 0.9186], ["O", "1a", 0.8172, 0.0989, 0.0829], ["O", "1a", 0.9518, 0.2473, 0.5897], ["F", "1a", 0.1527, 0.758, 0.4256], ["F", "1a", 0.3123, 0.9247, 0.9209], ["F", "1a", 0.311, 0.3419, 0.4198], ["F", "1a", 0.4012, 0.2574, 0.0816], ["F", "1a", 0.4422, 0.0114, 0.2521], ["F", "1a", 0.4932, 0.4619, 0.7548], ["F", "1a", 0.6331, 0.03, 0.7586], ["F", "1a", 0.8069, 0.6765, 0.5922], ["F", "1a", 0.985, 0.6836, 0.0815]], "relaxed_in": "r²SCAN+U (U = 1 eV on V)", "starting_structure": "a calculated one from the Materials Project"}, "values": {"is_altermagnet": false, "largest_spin_moment_within_a_sphere_μB": 0.76}, "ground_state": {"method": "r²SCAN+U", "program": "dft", "energy_above_hull_meV_per_atom": 11, "magnetic_order": "antiferromagnetic"}, "notes_on_the_results": {"notes": ["In the calculated order, spins are parallel out to 3.55 Å, and opposed in all of the V4–V6 pairs at 3.63 Å and in all of the V2–V4 pairs at 3.72 Å. An element's sites are numbered as they come in the structure. The real crystal's pattern can be another.", "It isn't an altermagnet, since a translation takes one spin's atoms to the other's, which makes the two spins' bands the same at every k-point. None of the orders that were searched is one.", "The remaining notes are on the crystal's structure and ground state.", "Another structure of this formula, one built by analogy in space group P-1, is large and not calculated here, and lies about 6 meV per atom below the crystal by learned potentials' estimate. The estimate rests on a structure that a learned potential relaxed, and DFT didn't."]}}